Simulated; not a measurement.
{"formula": "ScNbFe2", "space_group": "Fm-3m", "property": "magnetic ordering temperature, exchange couplings and magnons", "method": {"name": "r²SCAN linear response, with a classical Monte Carlo", "program": "The DFT code and UppASD 6.0.2"}, "notes": ["The spins are turned slightly, with all the electrons free to relax, and the energy is mapped on E = −Σ J e·e over pairs of unit vectors, so a positive J favours parallel spins.", "The Curie–Weiss temperature is much rougher than an ordering temperature, and can have the wrong sign where couplings compete.", "A coupling's neighbours are the number of such pairs that an atom of its first site has, on average.", "The remaining notes are on the crystal's structure and ground state.", "r²SCAN puts the magnetic metals Cr, Fe and Co too low in energy beside many of their compounds, so one that has been made can seem unstable, most of all where that element is among its competing phases.", "r²SCAN can give a metal moments that are too large, or that the real one lacks, and can choose the wrong order."], "caution": "Some of these results are doubtful; see the notes after them.", "structure": {"cell": {"a": 6.2}, "sites": [["Sc", "4a", 0, 0, 0], ["Nb", "4b", 0.5, 0.5, 0.5], ["Fe", "8c", 0.25, 0.25, 0.25]], "relaxed_in": "r²SCAN", "starting_structure": "a calculated one from the Alexandria database"}, "values": {"neel_temperature_K": 539, "mean_field_temperature_K": 740, "curie_weiss_temperature_K": 193, "model_keeps_the_order": true, "magnon_bandwidth_meV": 447, "fastest_magnon_speed_km_per_s": 86, "slowest_magnon_speed_km_per_s": 57, "mean_spins_by_hirshfeld_partitioning_μB": {"Fe": 1.65}, "chief_couplings": [{"pair": "Fe–Fe", "distance_Å": 3.1, "neighbours": 4, "spins": "parallel", "J_meV": 30.9}, {"pair": "Fe–Fe", "distance_Å": 3.1, "neighbours": 2, "spins": "opposed", "J_meV": 16.1}, {"pair": "Fe–Fe", "distance_Å": 4.38, "neighbours": 8, "spins": "opposed", "J_meV": -6.6}, {"pair": "Fe–Fe", "distance_Å": 4.38, "neighbours": 4, "spins": "parallel", "J_meV": -3.6}, {"pair": "Fe–Fe", "distance_Å": 5.37, "neighbours": 4, "spins": "opposed", "J_meV": -12.1}, {"pair": "Fe–Fe", "distance_Å": 5.37, "neighbours": 4, "spins": "opposed", "J_meV": -7.6}, {"pair": "Fe–Fe", "distance_Å": 6.2, "neighbours": 4, "spins": "parallel", "J_meV": 9.5}, {"pair": "Fe–Fe", "distance_Å": 6.2, "neighbours": 2, "spins": "parallel", "J_meV": 4.4}, {"pair": "Fe–Fe", "distance_Å": 6.93, "neighbours": 8, "spins": "opposed", "J_meV": 0.5}, {"pair": "Fe–Fe", "distance_Å": 6.93, "neighbours": 8, "spins": "parallel", "J_meV": -0.3}, {"pair": "Fe–Fe", "distance_Å": 6.93, "neighbours": 8, "spins": "parallel", "J_meV": 0.1}]}, "ground_state": {"method": "r²SCAN", "program": "dft", "energy_above_hull_meV_per_atom": 173, "magnetic_order": "antiferromagnetic"}, "notes_on_the_results": {"notes": ["In this calculation it is a metal. The spins of Fe are given the atoms' own moments, by Hirshfeld's partitioning, since the DFT code's figure for the moment that turns with each is much smaller, or of the other sign. The magnons depend on that choice, and are rough.", "All of one atom's couplings add up to: Fe +250 meV. In such a sum each counts as positive where it favours this order. The model fades them out between 12 and 24 Å, and each sum is of the faded ones, though the chief couplings are given whole. Pairs that the crystal's symmetry relates have different couplings in this order, which no Heisenberg model on a rigid lattice would give. One cause may be that the order strains the cell, so that the pairs' lengths differ from those listed by up to 0.04 Å. The couplings are therefore averaged for all but the magnons, and then add up to: Fe +191 meV. In the model, parallel spins lie 71 meV per spin above this order, with the structure held.", "In the model this order is stable against every small turn, so no spiral, canting or other order lies lower.", "Couplings that oppose this order cancel 33% of those that favour it. The Monte Carlo's figure is sensitive to errors in that share.", "The magnons are from linear spin-wave theory without anisotropy. The higher magnons would be broadened by the electrons' spin flips.", "The response is on a k-mesh of 864 points, with a smearing of 0.1 eV.", "A metal's distant couplings converge slowly. In our test on 142 metals of up to 16 atoms, by the force theorem, a k-mesh 1.5 times as fine, with the couplings faded out by 36 Å, changed the mean-field temperature by a median 1%. It changed those stiffnesses and magnon speeds that we would give as values by a median 3%, and one in ten by over 14%, and it reversed the order's stability against small turns in 9 of the metals.", "The remaining notes are on the crystal's structure and ground state.", "In its magnetic order, a distortion strains the crystal by up to 0.6%, which is averaged out in the structure that is given."]}, "run_times": {"this_property": ["r²SCAN single point (8 atoms, 108 k-points, spin-polarised, light settings): 9 s on 4 vCPUs (Intel Xeon).", "r²SCAN single point with exchange couplings (8 atoms, 864 k-points, spin-polarised): 15 min on 8 vCPUs (Intel Xeon).", "UppASD, classical Heisenberg Monte Carlo temperature scan with the model's ground state and spin waves (4 spins and 3,868 couplings per cell, supercells of some thousands of spins): 8.5 min on 4 vCPUs (AMD EPYC).", "Together these used 2.5 vCPU-hours."]}}